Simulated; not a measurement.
{"formula": "Ca2MgZn", "space_group": "P4/mmm", "property": "relaxed structure and formation energy", "method": {"name": "r²SCAN", "program": "dft", "known_error": "On alloys and other crystals with few anions or none in our tests, it missed measured formation enthalpies by 0.05 eV per atom and volumes by 1.5% on average. Its competing phases and elements may have used any of our builds. Put on one zero, their energies agreed within 0.13 meV per atom in nine of ten, but about one magnetic run in fifty ended in another state."}, "notes": ["A learned potential took the relaxation's first steps, and DFT finished it. No distortion of lower symmetry was looked for, except any that an order of spins or orbitals brings, so the crystal may be unstable against one.", "The hull is built from a list of measured and predicted phases of these elements, in the same method. Most of those were relaxed by a learned potential and then loosely by DFT, which in a few left the potential's cell as it was.", "The states at the Fermi level are averaged over about 0.1 eV.", "The formation energy is relative to fcc Ca, hcp Mg and hcp Zn."], "values": {"formation_energy_eV_per_atom": -0.115, "energy_above_hull_meV_per_atom": 62, "cohesive_energy_eV_per_atom": 1.95, "band_gap_eV": 0.0, "states_at_fermi_level_per_eV_per_atom": 0.69, "unenhanced_sommerfeld_coefficient_mJ_per_K2_per_mol_of_atoms": 1.63, "density_g_per_cm3": 2.54, "volume_Å3_per_atom": 27.71, "magnetic_order": "none", "dimensions_of_bonding": 3, "is_polar": false, "nearest_neighbours_Å": {"Ca–Mg": 3.3, "Ca–Zn": 3.3}, "neighbours": {"Ca": "4 Mg at 3.30 Å, 4 Zn at 3.30 Å and 6 Ca (4 at 3.79 and 2 at 3.85 Å)", "Mg": "8 Ca at 3.30 Å", "Zn": "8 Ca at 3.30 Å"}, "shortest_distances_of_other_pairs_Å": {"Mg–Zn": 3.79, "Mg–Mg": 3.85, "Zn–Zn": 3.85}, "lowest_mixture_of_other_formulas": [{"formula": "Ca5Zn3", "space_group": "I4/mcm", "share_of_atoms": 0.5, "formation_energy_eV_per_atom": -0.191, "structure_is_from": "the Materials Project"}, {"formula": "CaMg2", "space_group": "P6_3/mmc", "share_of_atoms": 0.375, "formation_energy_eV_per_atom": -0.131, "structure_is_from": "the Materials Project"}, {"formula": "CaZn", "space_group": "Pnma", "share_of_atoms": 0.125, "formation_energy_eV_per_atom": -0.252, "structure_is_by_analogy": true}], "energy_above_that_mixture_meV_per_atom": 62}, "structure": {"cell": {"a": 5.365, "c": 3.851}, "sites": [["Ca", "2e", 0, 0.5, 0.5], ["Mg", "1a", 0, 0, 0], ["Zn", "1c", 0.5, 0.5, 0]], "relaxed_in": "r²SCAN", "before_relaxation": {"source": "a calculated one from the Alexandria database", "space_group": "P4/mmm", "cell": {"a": 5.399, "c": 3.828}, "sites": [["Ca", "2e", 0, 0.5, 0.5], ["Mg", "1a", 0, 0, 0], ["Zn", "1c", 0.5, 0.5, 0]]}}, "notes_on_the_results": {"notes": ["Another structure of this formula, one from Alexandria in space group Cmcm, lies 50 meV per atom below the crystal. That structure has a formation energy of −0.165 eV per atom and 28.0 Å³ per atom, and is listed with 8 atoms in its primitive cell. On its own mesh of k-points, that structure's gap is zero in r²SCAN.", "No lower state came from starting with parallel or opposed spins. The first, coarse run had moments, which died in the relaxation."]}, "run_times": {"relaxation_and_ground_state": ["The learned potential PET-MAD, first guess at the structure, which DFT may not use (4 atoms): 18 s on 4 vCPUs (AMD EPYC).", "r²SCAN single point, 10 runs: from 7 s (4 atoms, 300 k-points, light settings) to 18 s (8 atoms, 160 k-points, spin-polarised, light settings) on 4 vCPUs (Intel Xeon), summing to 1.9 min.", "r²SCAN relaxation, 2 runs (4 atoms, 350 k-points, spin-polarised, 4 steps): 19 to 29 s each on 4 vCPUs (Intel Xeon).", "r²SCAN relaxation (4 atoms, 1,944 k-points, 5 steps): 17 s on 16 vCPUs (Intel Xeon).", "r²SCAN single point with band energies (4 atoms, 384 k-points, bands at 198 k-points): 23 s on 4 vCPUs (Intel Xeon).", "Together these used 18 vCPU-minutes."]}}